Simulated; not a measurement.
{"formula": "CsAsCl6", "space_group": "C2/c", "property": "effective masses", "method": {"name": "r²SCAN+rVV10 without spin–orbit coupling or phonons, as the bare bands' conductivity masses, averaged over each edge's carriers at 300 K", "program": "The DFT code and BoltzTraP2 26.3.1", "known_error": "We have no test on bands as narrow as its holes', whose masses depend strongly on the functional, and whose real carriers often hop as small polarons, while in our tests the electrons' masses of 12 semiconductors were 8% off HSE06's."}, "notes": ["A carrier's mass is the harmonic mean over directions.", "The distance to the next band is the least at one k-point, among the states within 0.1 eV of the edge.", "A density-of-states mass gives the effective density of states at 300 K, and can lie under the conductivity mass where a band isn't parabolic.", "The remaining notes are on the crystal's structure and ground state.", "The gap of a halide in r²SCAN+rVV10 is typically 25 to 35% too narrow, by our tests."], "values": {"electron_mass_mₑ": 2.1, "electron_masses_by_direction_mₑ": {"normal to the bc plane": 1.2, "along b": 2.9, "along c": 3.7}, "electron_density_of_states_mass_mₑ": 1.8, "effective_density_of_conduction_states_at_300_K_per_cm3": 5.8e+19, "conduction_bottom_at": "Γ", "distance_to_the_next_conduction_band_eV": 0.0, "hole_mass_mₑ": 4.0, "hole_masses_by_direction_mₑ": {"at 17° from [101]": 2.1, "at 18° from [10−1]": 5.8, "along b": 9.5}, "hole_density_of_states_mass_mₑ": 4.0, "effective_density_of_valence_states_at_300_K_per_cm3": 2e+20, "valence_top_at": "Γ", "distance_to_the_next_valence_band_eV": 0.02}, "structure": {"cell": {"a": 11.855, "b": 6.292, "c": 12.053, "beta": 103.09}, "sites": [["Cs", "4e", 0, 0.1296, 0.25], ["As", "4c", 0.25, 0.25, 0], ["Cl", "8f", 0.0771, 0.3679, 0.8953], ["Cl", "8f", 0.1616, 0.0451, 0.5449], ["Cl", "8f", 0.2157, 0.4189, 0.1556]], "relaxed_in": "r²SCAN+rVV10", "starting_structure": "a calculated one from the Open Quantum Materials Database"}, "ground_state": {"method": "r²SCAN+rVV10", "program": "dft", "energy_above_hull_meV_per_atom": 0, "magnetic_order": "none"}, "run_times": {"this_property": ["r²SCAN+rVV10 single point with band energies, 5 runs (16 atoms, 24 k-points): from 12 s (bands at 43 k-points) to 36 s (bands at 320 k-points) on 16 vCPUs (Intel Xeon), summing to 1.9 min.", "BoltzTraP2, band interpolation and Boltzmann transport (16 atoms, 10 bands, 388 irreducible k-points): 6 s on 4 vCPUs (AMD EPYC).", "Together these used 31 vCPU-minutes."]}}